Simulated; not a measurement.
{"formula": "Ca2(SO4)2·H2O", "space_group": "P3_1", "property": "effective masses", "method": {"name": "r²SCAN without spin–orbit coupling or phonons, as the bare bands' conductivity masses, averaged over each edge's carriers at 300 K", "program": "The DFT code and BoltzTraP2 26.3.1", "known_error": "We have no test on bands as narrow as its holes', whose masses depend strongly on the functional, and whose real carriers often hop as small polarons, while in our tests the electrons' masses of 12 semiconductors were 8% off HSE06's."}, "notes": ["A carrier's mass is the harmonic mean over directions.", "The distance to the next band is the least at one k-point, among the states within 0.1 eV of the edge.", "A density-of-states mass gives the effective density of states at 300 K, and can lie under the conductivity mass where a band isn't parabolic.", "Values are capped at 50 mₑ. A heavier mass is only rough, and the interpolation's noise can make it far too light.", "The remaining notes are on the crystal's structure and ground state.", "The gap in r²SCAN is typically 20 to 30% too narrow, by our tests."], "caution": "The crystal's structure or ground state is in some doubt; see the notes after the results.", "values": {"electron_mass_mₑ": 0.64, "electron_masses_by_direction_mₑ": {"in the ab plane": 0.63, "along c": 0.64}, "electron_density_of_states_mass_mₑ": 0.62, "effective_density_of_conduction_states_at_300_K_per_cm3": 1.2e+19, "conduction_bottom_at": "Γ", "distance_to_the_next_conduction_band_eV": 0.57, "hole_mass_mₑ": "over 50", "hole_masses_by_direction_mₑ": {"in the ab plane": "over 50", "along c": 38}, "hole_density_of_states_mass_mₑ": 24, "effective_density_of_valence_states_at_300_K_per_cm3": 2.9e+21, "valence_top_at": "Γ", "distance_to_the_next_valence_band_eV": 0.0}, "structure": {"cell": {"a": 6.941, "c": 12.917}, "sites": [["Ca", "3a", 0.0223, 0.5158, 0], ["Ca", "3a", 0.0097, 0.434, 0.5175], ["H", "3a", 0.0599, 0.9915, 0.8584], ["H", "3a", -0.0545, 0.8312, 0.2227], ["S", "3a", 0.0117, 0.4687, 0.76], ["S", "3a", 0.4817, 0.034, 0.9235], ["O", "3a", 0.0288, 0.098, 0.534], ["O", "3a", 0.0957, 0.4082, 0.3373], ["O", "3a", 0.1481, 0.642, 0.683], ["O", "3a", 0.1223, 0.6066, 0.179], ["O", "3a", 0.1508, 0.418, 0.8288], ["O", "3a", 0.4205, 0.1819, 0.8688], ["O", "3a", 0.4179, 0.1461, 0.3664], ["O", "3a", 0.4558, 0.2987, 0.6407], ["O", "3a", 0.4532, 0.3462, 0.1615]], "relaxed_in": "r²SCAN", "starting_structure": "a calculated one from the Materials Project"}, "ground_state": {"method": "r²SCAN", "program": "dft", "energy_above_hull_meV_per_atom": 25, "magnetic_order": "none"}, "notes_on_the_results": {"notes": ["Holes, whose edge lies at Γ: 79 mₑ in the ab plane and 38.1 along c, with a harmonic mean of 58. Their density-of-states mass, with all bands and valleys, is 23.8 mₑ. At the edge's own wavevector, the next band lies 0.09 eV lower. Among the states within 0.1 eV of the edge, that vertical distance falls to zero.", "The interpolation failed our checks on a uniform k-mesh of 150 points, so these masses are from one of 324, with any finer points near the band edges.", "The remaining notes are on the crystal's structure and ground state.", "Started from a learned potential's guess instead, DFT relaxes the crystal into another form, with space group P3_1 and 11.64 Å³ per atom, which is 9 meV per atom lower.", "Another structure of this formula, a measured one (COD 9012209) in space group C2, lies 16 meV per atom below the crystal."]}, "run_times": {"this_property": ["r²SCAN single point with band energies, 13 runs (45 atoms, 32 k-points): from 9 s (bands at 1 k-point) to 2.9 min (bands at 320 k-points) on 16 vCPUs (AMD EPYC), summing to 17 min.", "BoltzTraP2, band interpolation and Boltzmann transport, 2 runs (45 atoms, 17 bands): 7 s (164 irreducible k-points) and 58 s (523 irreducible k-points) on 4 vCPUs (AMD EPYC).", "Together these used 4.6 vCPU-hours."]}}